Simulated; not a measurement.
{"formula": "EuPdIn2", "space_group": "Cmcm", "property": "plasma frequency and Fermi velocity", "method": {"name": "r²SCAN", "program": "The DFT code and BoltzTraP2 26.3.1", "known_error": "In our tests on 28 metals, its plasma frequencies missed the measured ones by 13% in the median and were mostly too high, most of all in the magnets Fe and FeSn, at 1.7 and 2.6 times the measured."}, "notes": ["BoltzTraP2 interpolated the bands from 1400 irreducible k-points. The sums over the Fermi surface are at 300 K, without spin–orbit coupling. The plasma frequency is Drude's, unscreened. All electrons are taken to have one mean free path λ, which isn't calculated. Correlations that make electrons heavier are left out.", "These are the figures of the magnetic order that is given, and can change much with that order.", "The remaining notes are on the crystal's structure and ground state.", "r²SCAN puts Eu's filled 4f levels too high, which narrows the gap of a compound of divalent Eu or closes it, and its volume can be 5% too small.", "r²SCAN can choose the wrong magnetic order in a metal."], "caution": "The crystal's structure or ground state is in some doubt; see the notes after the results.", "values": {"plasma_frequency_eV": 3.98, "rms_fermi_velocity_1e5_m_per_s": 5.03, "resistivity_times_mean_free_path_1e-16_ohm_m2": 17.2, "lowest_plasma_frequency_eV": 3.8, "highest_plasma_frequency_eV": 4.29, "resistivity_times_mean_free_path_along_best_axis_1e-16_ohm_m2": 15.4, "resistivity_times_mean_free_path_along_worst_axis_1e-16_ohm_m2": 18.9, "spin_polarisation_of_current_percent": -17}, "structure": {"cell": {"a": 4.555, "b": 10.58, "c": 7.827}, "sites": [["Eu", "4c", 0, 0.0653, 0.25], ["Pd", "4c", 0, 0.7836, 0.25], ["In", "8f", 0, 0.3533, 0.053]], "relaxed_in": "r²SCAN", "starting_structure": "a calculated one from the Materials Project"}, "ground_state": {"method": "r²SCAN", "program": "dft", "energy_above_hull_meV_per_atom": 0, "magnetic_order": "ferromagnetic"}, "notes_on_the_results": {"notes": ["The plasma frequency is 4.29 eV along c, 3.83 along a and 3.80 along b, with a root mean square of 3.98.", "The resistivity times λ is 15.4 × 10⁻¹⁶ Ω m² along c, 17.7 along a and 18.9 along b, with a harmonic mean of 17.2.", "The mean plasma frequency is 2.57 eV for the majority spin and 3.04 eV for the minority spin, which add in squares. In these sums the two spins have 0.40 and 0.17 states per eV and atom, with root-mean-square velocities of 3.88 and 7.04 × 10⁵ m/s. With one relaxation time, the current's spin polarisation is 17%, in favour of the minority spin.", "The remaining notes are on the crystal's structure and ground state.", "Learned potentials relaxed some other structures of this formula and put them higher, and DFT didn't calculate them, so one may still be lower."]}, "run_times": {"this_property": ["r²SCAN single point with band energies, 9 runs (8 atoms, 1,024 k-points, spin-polarised): from 27 s (bands at 75 k-points) to 55 s (bands at 467 k-points) on 16 vCPUs (AMD EPYC), summing to 6.8 min.", "BoltzTraP2, band interpolation and Boltzmann transport, 4 runs (8 atoms): from 12 s (22 bands, 75 irreducible k-points) to 27 s (23 bands, 1,400 irreducible k-points) on 4 vCPUs (AMD EPYC), summing to 70 s.", "Together these used 1.9 vCPU-hours."]}}